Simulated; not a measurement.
{"step": "(EtCp)* → cyclo[C(CHCH3)CHCHCHCH]* + H*", "abbreviations": {"EtCp": "ethylcyclopentadienyl, C7H9"}, "face": "Rh(211)", "about": "Part of a network of reactions for the thermal atomic layer deposition of Rh on itself. The slab was cut from the crystal at rev-vdW-DF2's lattice (a = 3.811 Å), and is 8.4 Å thick, with its lowest 50% of atoms held. It has (111) terraces three atoms wide, between (100) steps. In rev-vdW-DF2's tests of this slab with Cl, CO and an adatom, a finer k-mesh than the energies' moved an energy of adsorption by up to 0.02 eV (1.3%), a wider cell (where the site was the same) by 0.006 eV (0.4%), and more held layers by 0.03 eV (1.7%), where the percentages are of those energies' mean size. The clean slab has no moment in rev-vdW-DF2, but r²SCAN+rVV10 has a magnetic state that is 2 meV an atom lower, which isn't used.", "method": "Plane-wave PAW DFT in our DFT code. rev-vdW-DF2 made the structures and vibrations, from starts that learned potentials proposed, and r²SCAN+rVV10, optB88-vdW and RPBE are single points on those structures. optB88-vdW is close kin to rev-vdW-DF2, so their agreement shows little, and RPBE has no dispersion, so it binds large fragments too weakly. A star marks what is adsorbed. Each fragment is alone in its cell on a clean face, where a film that grows is crowded and rough. Energies are electronic, with no zero-point energy unless they say so. The slab is Rh72, with its lowest 36 atoms held, in a cell of 1.07 nm² by 25 Å, with a dipole correction. Its k-mesh is 2×2 shifted for structures and 3×3 for energies, which are extrapolated from a Gaussian smearing of 0.2 eV. Each energy had a search for lower electronic states. rev-vdW-DF2's also tested for a magnet, and the other methods have spin only where it found one. Wavenumbers are with the slab held still, so by the reduced mass the stretch of a bond to one of its atoms is too low, by up to about half where that atom is much the lighter. Reactants and products are each at their lowest found, and apart, from runs that aren't among those timed here. Atoms count as bonded within 1.22 times the sum of their covalent radii plus 0.1 Å, and hollows of different stacking aren't told apart.", "search": "The learned potential PET-MAD began 18 scans and 40 guesses with the bonds half made, and refined the lowest, which it also tried at 24 other places. Another learned potential climbed from 32 copies of the lowest tops. DFT tried 3 of the lowest paths, and a lower one may exist. Moves between sites and conformers are taken to be faster than the step. One calculator jumped between all these structures, which is the likely cause of any warning on its trajectory's energy.", "known_errors": ["Against 15 barriers of small molecules on Ru, Rh, Ir and NiAl, derived from measurements (three are those of functionals that match molecular beams, one of them RPBE), the mean absolute error was 0.41 eV (46% of the mean size) in rev-vdW-DF2, 0.50 (55%) in r²SCAN+rVV10, 0.35 (39%) in optB88-vdW and 0.16 (18%) in RPBE. On average rev-vdW-DF2 put the 7 from the gas 0.56 eV (77%) too low, the 5 splittings on the surface 0.29 eV (31%) too low and the 3 recombinations 0.28 eV (22%) too high. In rev-vdW-DF2, 29 differences between them of over 0.2 eV (0.87 on average) were 58% off, and 86% had the right sign. So rev-vdW-DF2 missed our pass mark (0.2 eV and 25%, with differences under 50% off and 85% right in sign). RPBE met it. Trends between faces are barely tested. No measured case had a halogen, a precursor or a large ligand, or was on Mo or a silicide.", "A random 162 steps were searched again on PET-MAD alone, about three times as hard and from another seed. In rev-vdW-DF2 its top was over 0.1 eV lower (about 14% of a typical barrier) in 24, and that much higher in 11. Only 10 of the lower ones were converged saddles that lead to the products, and those were at most 0.5 eV lower.", "As a test of the program alone, VASP made r²SCAN+rVV10 single points on the same structures for 1099 steps of smaller fragments without spin. Its barriers differed from our DFT code's by a mean 0.004 eV (0.6% of their mean size), and by at most 0.03."], "outcome": "The top is a saddle that was converged on DFT's forces, with a negative curvature along its mode. DFT relaxations from its two sides gave the structures before and after it. Those could stop at 0.05 eV/Å, so either may be a shelf and no true minimum.", "top_above_the_reactants_eV": {"rev-vdW-DF2": 0.36, "r²SCAN+rVV10": 0.31, "optB88-vdW": 0.44, "RPBE": 0.5, "range": "0.19 eV, 47% of their mean size (0.13 eV without RPBE)"}, "reaction_energy_eV": {"rev-vdW-DF2": -0.36, "r²SCAN+rVV10": -0.47, "optB88-vdW": -0.31, "RPBE": -0.02, "range": "0.45 eV, 155% of their mean size (0.16 eV without RPBE)", "signs": "too near zero to tell"}, "rates": {"about": "By transition-state theory, at kT/h over the highest in free energy of the top and the two sides, with no tunnelling, diffusion or count of equivalent paths. Where two fragments meet, a constant is per site, and is to be multiplied by both coverages. The adsorbate's atoms vibrate harmonically on a rigid slab, with imaginary modes and those under 50 cm⁻¹ raised to that, which understates the entropy of what is loosely bound.", "°C": [200, 300, 400], "forward": {"rev-vdW-DF2_zero_point_change_to_the_top_eV": -0.12, "rev-vdW-DF2_prefactor_over_the_top_at_300_°C_per_s": "3.5e+12", "log10_rate_constant_per_s": {"rev-vdW-DF2": [10.0, 10.5, 10.8], "r²SCAN+rVV10": [10.5, 10.9, 11.2], "optB88-vdW": [9.1, 9.8, 10.2], "RPBE": [8.5, 9.3, 9.8], "range": [2.0, 1.6, 1.4], "range_without_RPBE": [1.4, 1.1, 1.0]}}, "backward": {"rev-vdW-DF2_zero_point_change_to_the_top_eV": 0.02, "rev-vdW-DF2_prefactor_over_the_top_at_300_°C_per_s": "6.1e+12", "log10_rate_constant_per_s": {"rev-vdW-DF2": [4.9, 6.3, 7.3], "r²SCAN+rVV10": [4.2, 5.7, 6.8], "optB88-vdW": [4.5, 6.0, 7.0], "RPBE": [7.0, 8.1, 8.8], "range": [2.8, 2.4, 2.0], "range_without_RPBE": [0.7, 0.6, 0.5]}}}, "in_rev-vdW-DF2": {"apart": {"(EtCp)*": "C to 1 Rh (×5)", "cyclo[C(CHCH3)CHCHCHCH]*": "C to 1 Rh (×5)", "H*": "H to 2 Rh"}, "along_the_path": {"before": {"eV_against_the_top_on_the_structures_mesh": -0.03, "parting_C5–H6_Å": 1.21, "bonded": "C to 1 Rh (×6); H to 1 Rh"}, "top": {"eV_against_the_top_on_the_structures_mesh": 0.0, "parting_C5–H6_Å": 1.42, "bonded": "C to 1 Rh (×6); H to 2 Rh"}, "after": {"eV_against_the_top_on_the_structures_mesh": -0.43, "parting_C5–H6_Å": 2.81, "bonded": "C to 1 Rh (×6); H to 2 Rh"}}, "at_the_top": {"bonds_to_the_slab_Å": {"C5–Rh(s)": [2.3], "H6–Rh(s)": [1.76, 1.96], "C8–Rh(s)": [2.13], "C9–Rh(s)": [2.17], "C11–Rh(s)": [2.2], "C13–Rh(s)": [2.23], "C15–Rh(s)": [2.21]}, "own_bonds_Å": {"C1–C5": 1.52, "C5–C8": 1.46, "C8–C9": 1.47, "C9–C11": 1.43, "C11–C13": 1.48, "C8–C15": 1.48, "C13–C15": 1.43}, "bader_charge_e": -0.13, "bader_charges_e": {"C1": 0.04, "C5": -0.04, "C8": -0.08, "C9": -0.1, "C11": -0.09, "C13": -0.09, "C15": -0.09}, "work_function_eV": {"clean": 5.15, "with_it": 4.11}, "d_band_centre_of_the_bonded_atoms_when_clean_eV": -1.66, "largest_move_of_a_slab_atom_Å": 0.21, "wavenumbers_cm-1": "512i 61 96 109 182 218 229 297 332 360 394 432 568 602 674 693 752 758 768 803 860 871 942 966 993 1029 1029 1056 1113 1173 1216 1258 1290 1322 1354 1366 1394 1429 1446 1471 2941 2991 3010 3031 3079 3085 3095 3106", "structure_Å": "C1 0.00 0.00 3.11; H2 -0.12 0.98 2.64; H3 1.07 -0.22 3.16; H4 -0.39 0.05 4.14; C5 -0.73 -1.08 2.33; H6 0.15 -1.26 1.23; H7 -0.53 -2.10 2.69; C8 -2.12 -0.87 1.96; C9 -2.87 0.38 2.11; H10 -2.50 1.24 2.66; C11 -4.26 0.09 1.86; H12 -5.09 0.69 2.23; C13 -4.39 -1.34 1.54; H14 -5.33 -1.88 1.65; C15 -3.09 -1.94 1.62; H16 -2.90 -2.99 1.81; Rh(s) -1.10 -0.74 0.09; Rh(s) 0.98 -2.53 0.00; Rh(s) -3.31 0.95 0.07; Rh(s) -3.61 -1.65 -0.52"}}, "run_times": ["a search for a fragment's poses with the learned potential PET-MAD (88 atoms): 844 s on 16 vCPUs (Intel Xeon).", "a search for a step's saddles with the learned potential PET-MAD (88 atoms): 1,164 s on 16 vCPUs (AMD EPYC).", "rev-vdW-DF2 search for a saddle and its ends in our DFT code, with the learned potential PET-MAD choosing the steps (88 atoms): 710 s on 16 vCPUs (AMD EPYC).", "rev-vdW-DF2 relaxation of a slab in our DFT code (72 atoms): 34 s on 16 vCPUs (AMD EPYC).", "rev-vdW-DF2 single point on a slab in our DFT code, with a search for lower electronic states, 3 runs (72 to 88 atoms): 25 to 373 s each on 16 vCPUs (AMD EPYC).", "r²SCAN+rVV10 single point on a slab in our DFT code, with a search for lower electronic states, 2 runs (72 to 88 atoms): 122 to 182 s each on 16 vCPUs (AMD EPYC).", "optB88-vdW single point on a slab in our DFT code, with a search for lower electronic states, 2 runs (72 to 88 atoms): 38 to 54 s each on 16 vCPUs (AMD EPYC).", "RPBE single point on a slab in our DFT code, with a search for lower electronic states, 2 runs (72 to 88 atoms): 29 to 44 s each on 16 vCPUs (AMD EPYC).", "searches for saddles and their ends with a learned potential, and not DFT (88 atoms): 24 s on one shared H100.", "rev-vdW-DF2 force constants of an adsorbate by finite differences in our DFT code, 3 runs (88 atoms): 475 to 1,067 s each on 16 vCPUs (AMD EPYC, Intel Xeon)."]}